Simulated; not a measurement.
{"series": "SiH2Cl2* → SiHCl2* + H* on PtSi(011)", "what_changes": "the layer that covers the face", "about": "These values are gathered from the members' own records, and the series may have further members that aren't given here. A pair of members is compared in the methods that have both. The methods disagree on it if two put it in opposite orders, each by more than any stated margin, and it's otherwise too close to tell if one is within that margin. Signs are counted likewise. A percentage is null where the mean size is within the margin. Agreement between methods doesn't show that they're right.", "quantities": [{"quantity": "the top above the free molecule, in eV", "methods_and_checks": ["Plane-wave PAW DFT. rev-vdW-DF2 made the structures and vibrations, from starts that learned potentials proposed, and r²SCAN+rVV10, optB88-vdW and RPBE are single points on those structures. optB88-vdW is close kin to rev-vdW-DF2, so their agreement shows little. RPBE has no dispersion, so it binds large fragments too weakly, to the slab and to each other. A star marks what is adsorbed. Energies are electronic, with no zero-point energy unless they say so. PET-MAD ran with D3 dispersion. A covered cell keeps its whole layer, and no barrier to getting through that is counted. Against 15 barriers of small molecules on Ru, Rh, Ir and NiAl, derived from measurements (three are those of functionals that match molecular beams, one of them RPBE), the mean absolute error was 0.41 eV (46% of the mean size) in rev-vdW-DF2, 0.50 (55%) in r²SCAN+rVV10, 0.35 (39%) in optB88-vdW and 0.16 (18%) in RPBE. On average rev-vdW-DF2 put the 7 from the gas 0.56 eV (77%) too low, the 5 splittings on the surface 0.29 eV (31%) too low and the 3 recombinations 0.28 eV (22%) too high. In rev-vdW-DF2, 29 differences between them of over 0.2 eV (0.87 on average) were 58% off, and 86% had the right sign. So rev-vdW-DF2 missed our pass mark (0.2 eV and 25%, with differences under 50% off and 85% right in sign). RPBE met it. Trends between faces are barely tested. No measured case had a halogen, a precursor or a large ligand, or was on Mo or a silicide. That check is of clean faces. Among spectators only two values were checked, water's binding among O on Ru and CO's barrier to burning among O on Rh (with 0.44 of a layer, against the measured 0.5), and the mean absolute error was 0.18 eV (20% of the mean size) in rev-vdW-DF2, 0.33 (37%) in r²SCAN+rVV10, 0.18 (21%) in optB88-vdW and 0.27 (30%) in RPBE. These are too few for a pass."], "members": [{"member": "none", "rev-vdW-DF2": -0.03, "r²SCAN+rVV10": -0.1, "optB88-vdW": -0.06, "RPBE": 0.56}, {"member": "CH2CHCH2*, 6 in the cell, or 3.8 a nm²", "rev-vdW-DF2": 0.36, "r²SCAN+rVV10": 0.39, "optB88-vdW": 0.24, "RPBE": 1.55}, {"member": "CH3*, 6 in the cell, or 3.8 a nm²", "rev-vdW-DF2": -0.16, "r²SCAN+rVV10": -0.2, "optB88-vdW": -0.24, "RPBE": 0.56}, {"member": "PF3*, 7 in the cell, or 4.4 a nm²", "note": "Its own record lists doubts. ", "r²SCAN+rVV10": 0.49, "optB88-vdW": 0.54, "RPBE": 2.06}, {"member": "F*, 8 in the cell, or 5.1 a nm²", "note": "Its own record lists doubts.", "rev-vdW-DF2": 0.14, "r²SCAN+rVV10": 0.04, "optB88-vdW": 0.11, "RPBE": 1.15}, {"member": "Cl*, 10 in the cell, or 6.3 a nm²", "note": "Its own record lists doubts.", "r²SCAN+rVV10": 0.66, "optB88-vdW": 0.62, "RPBE": 2.01}, {"member": "Si*, 25 in the cell, or 15.8 a nm²", "note": "Its own record lists doubts.", "rev-vdW-DF2": 0.22, "r²SCAN+rVV10": 0.24, "optB88-vdW": 0.17, "RPBE": 0.9}, {"member": "Pt*, 28 in the cell, or 17.7 a nm²", "note": "Its own record lists doubts.", "rev-vdW-DF2": -0.62, "r²SCAN+rVV10": -0.8, "optB88-vdW": -0.66, "RPBE": 0.33}]}]}